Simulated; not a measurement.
{"formula": "ScNi5B2", "space_group": "Immm", "property": "Bader charges", "method": {"name": "r²SCAN, with Bader's analysis of the density", "program": "our DFT code", "known_error": "In our tests on over 100 crystals, our DFT code's and VASP's mean charges of an element differed by 0.01 e in the median, and by about 0.3 e at most, in perchlorates, where our DFT code's match a calculation with all the electrons."}, "notes": ["A Bader charge is not an oxidation state: in a salt it's usually smaller, and in an alloy it also counts how the atoms share the space.", "Our own script averages the atoms' charges, and gives any maximum of the density on a bond between two like atoms of a non-metal or metalloid to those atoms.", "Electrons between the atoms, as in an electride, count as an atom's unless the density has a maximum there."], "values": {"mean_charges_e": {"Sc": 1.68, "Ni": -0.18, "B": -0.4}, "mean_basin_volumes_Å3": {"Sc": 10.1, "Ni": 11.2, "B": 8.5}}, "structure": {"cell": {"a": 3.372, "b": 6.043, "c": 8.175}, "sites": [["Sc", "2a", 0, 0, 0], ["Ni", "2d", 0.5, 0, 0.5], ["Ni", "8l", 0, 0.1946, 0.3446], ["B", "4j", 0.5, 0, 0.2558]], "relaxed_in": "r²SCAN", "starting_structure": "a calculated one from the Alexandria database"}, "ground_state": {"method": "r²SCAN", "program": "our DFT code", "energy_above_hull_meV_per_atom": 33, "magnetic_order": "none"}, "run_times": {"this_property": ["Our DFT code, r²SCAN single point with Bader charges (8 atoms, 1,152 k-points): 38 s on 4 vCPUs (AMD EPYC)."]}}